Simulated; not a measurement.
{"formula": "Ra3VO5", "space_group": "I4/mcm", "property": "relaxed structure and formation energy", "method": {"name": "r²SCAN+U (U = 1 eV on V)", "program": "dft", "known_error": "On oxides and halides with a U in our tests, it missed measured formation enthalpies by 0.03 eV per atom and volumes by 1% on average."}, "notes": ["DFT took every step of the relaxation. No distortion of lower symmetry was looked for, except any that an order of spins or orbitals brings, so the crystal may be unstable against one.", "The values with spin–orbit coupling rest on a further run, with no atom moved and the spins started along c. All the others leave it out.", "The hull is built from a list of measured and predicted phases of these elements, in the same method. Most of those were relaxed by a learned potential and then loosely by DFT, which in a few left the potential's cell as it was.", "The energies of the metals with a U, and of O₂, F₂ and Cl₂, each have a shift that is fitted to measured formation enthalpies.", "A label such as Ra1 counts that element's sites, in the structure's order.", "The formation energy is relative to bcc Ra, V's fitted energy and O₂'s fitted energy.", "Our list of phases has no other structure of this formula, so none was compared.", "Nearly all the compounds of Ra from which the hull is built are copies of like elements' compounds, so a missing competing phase is likelier than usual.", "Radium has no stable isotope, so this crystal is radioactive.", "In our tests on six oxides and oxyhalides of Ti or V with one d electron, the gap in r²SCAN with a U was 0.1 to 0.7 eV too narrow in three, but about 0.8 too wide in the three whose measured gaps are only 0.1 to 0.2 eV.", "r²SCAN+U can choose the wrong magnetic order, or give one to a crystal that really has none.", "A U can give moments to a compound with one d electron that really has none, as it does the metal SrVO₃, and VO₂, whose ions really pair."], "caution": "Some of these results are doubtful; see the notes after them.", "values": {"formation_energy_eV_per_atom": -2.814, "energy_above_hull_meV_per_atom": 0, "band_gap_eV": 1.06, "gap_is_direct": false, "least_direct_gap_eV": 1.14, "density_g_per_cm3": 7.89, "volume_Å3_per_atom": 18.91, "magnetic_order": "antiferromagnetic", "kind_of_order_is_decided_in_this_method": false, "net_moment_μB_per_formula_unit": 0.0, "formation_energy_with_spin_orbit_eV_per_atom": -2.814, "band_gap_with_spin_orbit_eV": 1.06, "dimensions_of_bonding": 3, "is_polar": false, "nearest_neighbours_Å": {"V–O": 1.79, "Ra–O": 2.75}, "neighbours": {"Ra1": "10 O (2 at 3.02 and 8 at 3.14 Å)", "Ra2": "8 O (4 at 2.75 and 4 at 3.05 Å)", "V": "4 O at 1.79 Å [VO₄ tetrahedron, angles 103 to 113°]", "O1": "6 Ra (4 at 2.75 and 2 at 3.02 Å)", "O2": "1 V at 1.79 Å and 5 Ra (1 at 2.75, 2 at 3.05 and 2 at 3.14 Å)"}, "shortest_distances_of_other_pairs_Å": {"Ra–V": 3.58, "Ra–Ra": 3.84}, "lowest_mixture_of_other_formulas": [{"formula": "Ra2VO4", "space_group": "Pnma", "share_of_atoms": 0.778, "formation_energy_eV_per_atom": -2.86, "structure_is_by_analogy": true}, {"formula": "RaO", "space_group": "Fm-3m", "share_of_atoms": 0.222, "formation_energy_eV_per_atom": -2.601, "structure_is_by_analogy": true}], "energy_above_that_mixture_meV_per_atom": -11}, "structure": {"cell": {"a": 7.506, "c": 12.083}, "sites": [["Ra", "4a", 0, 0, 0.25], ["Ra", "8h", 0.1811, 0.6811, 0], ["V", "4b", 0, 0.5, 0.25], ["O", "4c", 0, 0, 0], ["O", "16l", 0.1323, 0.6323, 0.3422]], "relaxed_in": "r²SCAN+U (U = 1 eV on V)", "before_relaxation": {"source": "a guess, made by putting other elements into another crystal's structure, with its cell estimated from like compounds, by learned potentials and a fit to DFT's volumes", "space_group": "I4/mcm", "cell": {"a": 7.64, "c": 11.719}, "sites": [["Ra", "4a", 0, 0, 0.25], ["Ra", "8h", 0.1793, 0.6793, 0], ["V", "4b", 0, 0.5, 0.25], ["O", "4c", 0, 0, 0], ["O", "16l", 0.1368, 0.6368, 0.3439]]}}, "notes_on_the_results": {"notes": ["The lowest orders that were compared lie within 1 meV per magnetic atom of each other, so in this method the crystal would order only below about 10 K, if at all, unless other pairs of spins couple more strongly.", "Through its 10 O, Ra1 shares faces with 8 Ra, edges with 4 Ra and 4 V, and corners with 10 Ra. Through its 8 O, Ra2 shares faces with 9 Ra, edges with 2 V, and corners with 6 Ra and 2 V. Through its 4 O, V shares edges with 8 Ra, and corners with 4 Ra.", "The relaxed crystal is itself among the listed phases, one built by analogy with a form of Ba₃VO₅.", "The magnetic order is undecided, since the lowest states are too close to rank with confidence.", "The gap depends on the order: in r²SCAN+U and on the same k-points, another state, with a net moment of 1.0 μB per formula unit, has a gap that is 0.20 eV narrower.", "Occupations of the d shells' natural orbitals, out of 1 for each spin, with U = 1 eV on V: V, majority 0.98, 0.32 × 2, 0.27, 0.26 and minority 0.29 × 2, 0.25, 0.22, 0.16.", "The electrons with a U may settle in several states, and this is the lowest that a search found in this cell.", "The band gap is indirect, from the zone-boundary point k = (0.5, 0.5, 0.5) to Γ. The least direct gap lies at a point near k = (0, 0, 0.5). Here k is in the reciprocal axes of the conventional cell."]}, "run_times": {"relaxation_and_ground_state": ["r²SCAN+U single point, 10 runs (18 atoms): from 34 s (16 k-points, spin-polarised, light settings) to 7.0 min (3×3×3 k-mesh, spin-polarised) on 4 vCPUs (Intel Xeon), summing to 17 min.", "r²SCAN+U single point, 8 runs (spin-polarised): from 15 s (18 atoms, 128 k-points) to 56 s (36 atoms, 32 k-points, light settings) on 16 vCPUs, summing to 5.2 min.", "r²SCAN+U search for the lowest filling of the orbitals, 2 runs (18 atoms, 2×2×2 k-mesh, spin-polarised, light settings): 23 s to 2.0 min each on 4 vCPUs (Intel Xeon).", "r²SCAN+U relaxation (18 atoms, 75 k-points, spin-polarised, 6 steps): 79 s on 16 vCPUs (Intel Xeon).", "r²SCAN+U single point with band energies, 2 runs (18 atoms, 5×5×5 k-mesh, spin-polarised): 82 s (bands at 43 k-points) and 1.7 min (bands at 38 k-points) on 16 vCPUs (Intel Xeon).", "r²SCAN+U single point with band energies (18 atoms, 16 k-points, bands at 9 k-points, spin-polarised): 1.9 min on 4 vCPUs (Intel Xeon).", "r²SCAN+U+SOC single point with band energies (18 atoms, 16 k-points, bands at 9 k-points): 88 s on 16 vCPUs (Intel Xeon).", "Together these used 4.3 vCPU-hours."]}}